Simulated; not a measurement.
{"formula": "Gd2HgO4", "space_group": "C2/m", "property": "magnetic ordering temperature, exchange couplings and magnons", "method": {"name": "r²SCAN fit to collinear orders' energies, with a classical Monte Carlo", "program": "The DFT code and UppASD 6.0.2", "known_error": "Our tests had too few crystals with such spins to give its error."}, "notes": ["These values belong to the calculated collinear order, which may well not be the real one, and another order would have others.", "The couplings are from the energies of collinear orders, with the relaxed crystal held. 23 runs were made, in cells of up to 28 atoms. The k-meshes have 24 to 48 points.", "The model leaves out anisotropy, which can hold a collinear order against a small gain.", "The Curie–Weiss temperature is much rougher than an ordering temperature, and can have the wrong sign where couplings compete.", "A coupling's neighbours are the number of such pairs that an atom of its first site has, on average.", "With the same couplings, quantum spins S would have mean-field and Curie–Weiss temperatures (S + 1)/S times as large as these classical ones.", "The model leaves out the spins' dipolar energy, which matters where they order at a few kelvin.", "An element's sites are numbered as they come in the structure.", "The values leave out spin–orbit coupling.", "The remaining notes are on the crystal's structure and ground state.", "The gap in r²SCAN is typically 20 to 30% too narrow, by our tests.", "r²SCAN can choose the wrong magnetic order, or give one to a crystal that really has none."], "caution": "Some of these results are doubtful; see the notes after them.", "values": {"neel_temperature_K": null, "mean_field_temperature_K": null, "curie_weiss_temperature_K": -19, "model_keeps_the_order": false, "magnon_bandwidth_meV": null, "mean_spins_with_what_they_induce_μB": {"Gd1": 7.0, "Gd2": 7.0}, "chief_couplings": [{"pair": "Gd1–Gd2", "distance_Å": 3.68, "neighbours": 2, "spins": "opposed", "J_meV": -0.8}, {"pair": "Gd1–Gd2", "distance_Å": 3.78, "neighbours": 2, "spins": "opposed", "J_meV": -0.36}, {"pair": "Gd1–Gd2", "distance_Å": 4.95, "neighbours": 1, "spins": "parallel", "J_meV": -0.14}, {"pair": "Gd1–Gd2", "distance_Å": 6.17, "neighbours": 2, "spins": "parallel", "J_meV": -0.01}, {"pair": "Gd1–Gd2", "distance_Å": 6.29, "neighbours": 1, "spins": "parallel", "J_meV": 0.02}, {"pair": "Gd1–Gd2", "distance_Å": 6.31, "neighbours": 1, "spins": "parallel", "J_meV": -0.02}, {"pair": "Gd1–Gd2", "distance_Å": 6.43, "neighbours": 1, "spins": "parallel", "J_meV": 0.0}, {"pair": "Gd1–Gd1", "distance_Å": 3.69, "neighbours": 2, "spins": "parallel", "J_meV": -0.66}, {"pair": "Gd1–Gd1", "distance_Å": 3.71, "neighbours": 2, "spins": "opposed", "J_meV": -0.82}, {"pair": "Gd1–Gd1", "distance_Å": 3.75, "neighbours": 1, "spins": "parallel", "J_meV": -0.39}, {"pair": "Gd1–Gd1", "distance_Å": 5.26, "neighbours": 2, "spins": "parallel", "J_meV": 0.0}, {"pair": "Gd1–Gd1", "distance_Å": 7.08, "neighbours": 4, "spins": "opposed", "J_meV": 0.0}, {"pair": "Gd2–Gd2", "distance_Å": 3.69, "neighbours": 2, "spins": "parallel", "J_meV": -0.52}, {"pair": "Gd2–Gd2", "distance_Å": 3.92, "neighbours": 2, "spins": "opposed", "J_meV": -0.17}, {"pair": "Gd2–Gd2", "distance_Å": 5.29, "neighbours": 1, "spins": "parallel", "J_meV": -0.03}, {"pair": "Gd2–Gd2", "distance_Å": 6.45, "neighbours": 2, "spins": "parallel", "J_meV": -0.02}]}, "structure": {"cell": {"a": 13.679, "b": 3.687, "c": 10.134, "beta": 121.94}, "sites": [["Gd", "4i", 0.1195, 0, 0.4605], ["Gd", "4i", 0.3401, 0, 0.2001], ["Hg", "4i", 0.3864, 0, 0.8389], ["O", "4i", 0.0817, 0, 0.6533], ["O", "4i", 0.2686, 0, 0.3875], ["O", "4i", 0.298, 0, 0.9441], ["O", "4i", 0.4645, 0, 0.7204]], "relaxed_in": "r²SCAN", "starting_structure": "a calculated one from the Materials Project"}, "ground_state": {"method": "r²SCAN", "program": "dft", "energy_above_hull_meV_per_atom": 0, "magnetic_order": "antiferromagnetic", "kind_of_order_is_decided_in_this_method": false}, "notes_on_the_results": {"notes": ["They are fitted to E = −Σ J e·e over pairs of unit vectors, so a positive J favours parallel spins. There are 16 couplings, out to 7.1 Å, which take in those of longer bonds. The fit has no separate term for 5 bonds within that reach, the shortest at 6.38 Å, so their couplings are either missing or taken in by others. The model lacks a coupling between spins two steps apart along a row of neighbours, at 7.4 Å, which no order in a merely doubled cell can show. The fit misses the energies by 0.00 meV per spin, where those energies span 3.3 meV per spin.", "All of one atom's couplings add up to: Gd1 +2.08, Gd2 +1.37 meV. In such a sum each counts as positive where it favours this order. In the model, parallel spins lie 3.3 meV per spin above this order, with the structure held.", "Cooled in UppASD, the model ends in a spiral or canted state, 0.13 meV per spin below this order. That gain is 12.7% of the cooled state's energy. In that state the Gd1–Gd1 pairs at 3.69 Å that are parallel in this order have a mean cosine of −0.10, and the Gd2–Gd2 pairs at 3.69 Å that are parallel in this order have a mean cosine of −0.10.", "In a classical Monte Carlo (UppASD) the cooled state orders at 2.7 K, against 7.8 K in mean field. Since that state isn't the collinear order that was calculated, neither of its temperatures is given as a value.", "The remaining notes are on the crystal's structure and ground state.", "The magnetic order is undecided, since the lowest states are too close to rank with confidence."]}, "run_times": {"this_property": ["r²SCAN single point, 18 runs (28 atoms, spin-polarised): from 10 s to 46 s (both of those: 30 k-points) on 16 vCPUs, summing to 5.5 min.", "r²SCAN single point, 5 runs (14 atoms, 48 k-points, spin-polarised): 27 to 43 s each on 4 vCPUs (Intel Xeon), summing to 3.0 min.", "UppASD, classical Heisenberg Monte Carlo temperature scan with the model's ground state (8 spins and 76 couplings per cell, supercells of some thousands of spins): 40 s on 16 vCPUs (AMD EPYC).", "Together these used 1.9 vCPU-hours."]}}